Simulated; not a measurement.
{"material": "SbI₃ on PbFI", "family": "stacked monolayers of unlike semiconductors", "design": {"first": "PbFI", "second": "SbI3"}, "what": "The band offsets of one monolayer on another. The barrier for an electron is the second sheet's conduction edge less the first's, and for a hole the first's valence edge less the second's. Where a sheet's two faces are of different elements, the one named last faces the other sheet. A polar sheet's free structure may be given either way up. No sheet's stability was tested. Structures are Cartesian, in Å.", "method": "The programs are VASP 6.6.1 (our patched build r9) and our DFT code, both without spin polarisation. Each free sheet is relaxed in r²SCAN+rVV10 in VASP, within its structure type, after a rough relaxation in PBEsol. Its band edges against the vacuum are from HSE06 in VASP, plus a shift by spin–orbit coupling. Its r²SCAN edges, which are given for comparison, are also VASP's, without the coupling. For PbFI, the spin–orbit shift is the difference between HSE06's bands with and without the coupling, in our DFT code. That sheet's bands are then interpolated onto a finer k-mesh, with the help of r²SCAN's bands with the coupling, also from our DFT code. For SbI₃, the spin–orbit shift is from r²SCAN in VASP. A slightly strained common cell gives the spacing, the binding and the dipole that joining makes, which is added to the offsets. The stack is relaxed in r²SCAN+rVV10 in VASP, with no dipole correction, and then in our DFT code, with a dipole correction, to forces of 0.03 eV/Å. Its binding and dipole are from single points in r²SCAN+rVV10 in our DFT code, with a dipole correction and without spin–orbit coupling. The common cell stands for a twisted or incommensurate stack, on which the spacing and binding depend. The sheets' mixing of states and screening of each other are left out, as are excitons, and an alloy is one ordered cell. The check against measurements used only VASP, with spin–orbit shifts from r²SCAN, so the steps in our DFT code are untested against measurement.", "check_against_measurements": {"summary": "No barrier for electrons was scored against a measurement in this family. Five between dichalcogenides of Mo, W or Pt were missed by 0.07 eV on average (Baranowski 2017, Li 2021, Catanzaro 2023, Zhao 2024, Zhang 2025). The one that was found for another sheet, from MoS₂ into BN, is converted from two measurements for holes that disagree (Xing 2020, Huberich 2026), and the calculation is 1.3 eV under their mean. The barrier for holes failed its check, mostly through doubtful measurements that it missed by up to 2.8 eV, as from WSe₂ into SnS₂ (Zribi 2019). It was 0.4 to 0.5 eV too small into BN from three dichalcogenides (Ulstrup 2019, Sushko 2020, Magorrian 2022), and 0.4 too large from MoSe₂ into PbI₂ (Xiao 2020). From WS₂ into GaS it is 0.97 eV, against 0.58 for stoichiometric GaS and 0.92 for a sulphur-poor film (Lu 2021). The least change below is a guess from those misses. No binding energy was checked.", "properties": {"barrier for electrons": {"bar": "unchecked", "least_change_taken_as_resolved": "0.6 eV"}}, "failed": {"barrier for holes": "an error in a change of 1.12 eV, against a bar of 0.35 and 1.07 for predicting no change, mostly through three doubtful measurements among nine"}}, "caution": "Some of these results are doubtful; see the notes after them.", "first": {"name": "PbFI", "formula": "PbIF", "structure_type": "square, like PbFCl", "edges_against_the_facing_vacuum_eV": {"r2SCAN": {"valence": -6.856, "conduction": -4.096}, "HSE06": {"valence": -7.173, "conduction": -3.957}, "HSE06_with_spin_orbit_shift": {"valence": -6.851, "conduction": -4.159}}, "edges_in_this_cell's_zone": ["0.31 Å⁻¹ from Γ", "Γ"], "gap_eV": 2.692, "least_direct_gap_eV": 3.078, "vacuum_rise_from_far_to_facing_side_eV": 0.0, "before_relaxing": {"symbols": ["I", "Pb", "F", "F", "Pb", "I"], "cell": [[3.944, 0.0, 0.0], [0.0, 3.944, 0.0], [0.0, 0.0, 20.2392]], "positions": [[0.0, 1.972, 7.0], [1.972, 0.0, 8.89], [0.0, 0.0, 10.1196], [1.972, 1.972, 10.1196], [0.0, 1.972, 11.3492], [1.972, 0.0, 13.2392]]}, "relaxed": {"symbols": ["I", "Pb", "F", "F", "Pb", "I"], "cell": [[4.173174, 0.0, 0.0], [0.0, 4.173174, 0.0], [0.0, 0.0, 20.123695]], "positions": [[0.0, 2.086587, 7.0], [2.086587, 0.0, 8.608933], [0.0, 0.0, 10.061847], [2.086587, 2.086587, 10.061847], [0.0, 2.086587, 11.514761], [2.086587, 0.0, 13.123695]]}}, "second": {"name": "SbI3", "formula": "SbI3", "structure_type": "a honeycomb of octahedra, like BiI₃", "edges_against_the_facing_vacuum_eV": {"r2SCAN": {"valence": -6.303, "conduction": -3.848}, "HSE06": {"valence": -6.57, "conduction": -3.783}, "HSE06_with_spin_orbit_shift": {"valence": -6.431, "conduction": -4.015}}, "edges_in_this_cell's_zone": ["0.33 Å⁻¹ from Γ", "Γ"], "gap_eV": 2.416, "least_direct_gap_eV": 2.592, "vacuum_rise_from_far_to_facing_side_eV": 0.0, "before_relaxing": {"symbols": ["I", "I", "I", "Sb", "I", "I", "Sb", "I"], "cell": [[7.034205, 0.0, 0.0], [-3.517102, 6.0918, 0.0], [0.0, 0.0, 17.204883]], "positions": [[1.172367, 2.0306, 7.0], [2.344735, 0.0, 10.204883], [4.68947, -0.0, 7.0], [0.0, 4.0612, 8.602441], [2.344735, 4.0612, 10.204883], [-2.344735, 4.0612, 7.0], [3.517102, 2.0306, 8.602441], [-1.172367, 2.0306, 10.204883]]}, "relaxed": {"symbols": ["I", "I", "I", "Sb", "I", "I", "Sb", "I"], "cell": [[7.439989, 0.0, 0.0], [-3.719994, 6.443219, 0.0], [0.0, 0.0, 17.555142]], "positions": [[1.267696, 2.195714, 7.0], [2.535392, 0.0, 10.555142], [4.904597, 0.0, 7.0], [0.0, 4.295479, 8.777571], [2.452298, 4.247505, 10.555142], [-2.452298, 4.247505, 7.0], [3.719994, 2.14774, 8.777571], [-1.267696, 2.195714, 10.555142]]}}, "alignment": "type II, with electrons in PbFI and holes in SbI₃, 2.26 eV apart", "barriers_from_first_into_second_eV": {"electron": 0.158, "hole": -0.434}, "stack": {"principal_strains": [[0.0082, -0.0218], [0.0233, -0.008]], "spacing_A": 3.665, "rigid_binding_meV_per_A2": 10.02, "rise_of_second_sheet_by_the_dipole_eV": 0.015, "before_relaxing": {"symbols": ["I", "Pb", "F", "F", "Pb", "I", "I", "Pb", "F", "F", "Pb", "I", "I", "Pb", "F", "F", "Pb", "I", "I", "Pb", "F", "F", "Pb", "I", "I", "Pb", "F", "F", "Pb", "I", "I", "Pb", "F", "F", "Pb", "I", "I", "Pb", "F", "F", "Pb", "I", "I", "Pb", "F", "F", "Pb", "I", "I", "Pb", "F", "F", "Pb", "I", "I", "Pb", "F", "F", "Pb", "I", "I", "Pb", "F", "F", "Pb", "I", "I", "Pb", "F", "F", "Pb", "I", "I", "Pb", "F", "F", "Pb", "I", "I", "Pb", "F", "F", "Pb", "I", "I", "Pb", "F", "F", "Pb", "I", "I", "Pb", "F", "F", "Pb", "I", "I", "Pb", "F", "F", "Pb", "I", "I", "I", "I", "Sb", "I", "I", "Sb", "I", "I", "I", "I", "Sb", "I", "I", "Sb", "I", "I", "I", "I", "Sb", "I", "I", "Sb", "I", "I", "I", "I", "Sb", "I", "I", "Sb", "I", "I", "I", "I", "Sb", "I", "I", "Sb", "I", "I", "I", "I", "Sb", "I", "I", "Sb", "I"], "cell": [[13.042509, 0.0, 0.0], [-0.667638, 22.386776, 0.0], [0.0, 0.0, 27.350837]], "positions": [[11.292096, 7.24278, 7.0], [10.062741, 9.876519, 8.608933], [12.000393, 9.218084, 10.061847], [9.354443, 7.901215, 10.061847], [11.292096, 7.24278, 11.514761], [10.062741, 9.876519, 13.123695], [9.875502, 3.292173, 7.0], [8.646146, 5.925911, 8.608933], [10.583799, 5.267477, 10.061847], [7.937849, 3.950608, 10.061847], [9.875502, 3.292173, 11.514761], [8.646146, 5.925911, 13.123695], [7.791269, 21.728341, 7.0], [7.229552, 1.975304, 8.608933], [9.167204, 1.316869, 10.061847], [6.521255, -0.0, 10.061847], [7.791269, 21.728341, 11.514761], [7.229552, 1.975304, 13.123695], [10.24998, 16.460865, 7.0], [9.020624, 19.094603, 8.608933], [10.958277, 18.436168, 10.061847], [8.312327, 17.119299, 10.061847], [10.24998, 16.460865, 11.514761], [9.020624, 19.094603, 13.123695], [8.833385, 12.510257, 7.0], [7.60403, 15.143996, 8.608933], [9.541683, 14.485561, 10.061847], [6.895733, 13.168692, 10.061847], [8.833385, 12.510257, 11.514761], [7.60403, 15.143996, 13.123695], [7.416791, 8.55965, 7.0], [6.187436, 11.193388, 8.608933], [8.125088, 10.534953, 10.061847], [5.479138, 9.218084, 10.061847], [7.416791, 8.55965, 11.514761], [6.187436, 11.193388, 13.123695], [6.000197, 4.609042, 7.0], [4.770841, 7.24278, 8.608933], [6.708494, 6.584346, 10.061847], [4.062544, 5.267477, 10.061847], [6.000197, 4.609042, 11.514761], [4.770841, 7.24278, 13.123695], [4.583602, 0.658435, 7.0], [3.354247, 3.292173, 8.608933], [5.291899, 2.633738, 10.061847], [2.64595, 1.316869, 10.061847], [4.583602, 0.658435, 11.514761], [3.354247, 3.292173, 13.123695], [6.374675, 17.777734, 7.0], [5.145319, 20.411472, 8.608933], [7.082972, 19.753038, 10.061847], [4.437022, 18.436168, 10.061847], [6.374675, 17.777734, 11.514761], [5.145319, 20.411472, 13.123695], [4.95808, 13.827126, 7.0], [3.728725, 16.460865, 8.608933], [5.666378, 15.80243, 10.061847], [3.020428, 14.485561, 10.061847], [4.95808, 13.827126, 11.514761], [3.728725, 16.460865, 13.123695], [3.541486, 9.876519, 7.0], [2.312131, 12.510257, 8.608933], [4.249783, 11.851823, 10.061847], [1.603833, 10.534953, 10.061847], [3.541486, 9.876519, 11.514761], [2.312131, 12.510257, 13.123695], [2.124892, 5.925911, 7.0], [0.895536, 8.55965, 8.608933], [2.833189, 7.901215, 10.061847], [0.187239, 6.584346, 10.061847], [2.124892, 5.925911, 11.514761], [0.895536, 8.55965, 13.123695], [0.708297, 1.975304, 7.0], [12.521451, 4.609042, 8.608933], [1.416594, 3.950608, 10.061847], [11.813154, 2.633738, 10.061847], [0.708297, 1.975304, 11.514761], [12.521451, 4.609042, 13.123695], [11.666574, 20.411472, 7.0], [11.104857, 0.658435, 8.608933], [0.0, 0.0, 10.061847], [9.728922, 21.069907, 10.061847], [11.666574, 20.411472, 11.514761], [11.104857, 0.658435, 13.123695], [2.49937, 19.094603, 7.0], [1.270014, 21.728341, 8.608933], [3.207667, 21.069907, 10.061847], [0.561717, 19.753038, 10.061847], [2.49937, 19.094603, 11.514761], [1.270014, 21.728341, 13.123695], [1.082775, 15.143996, 7.0], [-0.14658, 17.777734, 8.608933], [1.791073, 17.119299, 10.061847], [12.187632, 15.80243, 10.061847], [1.082775, 15.143996, 11.514761], [-0.14658, 17.777734, 13.123695], [-0.333819, 11.193388, 7.0], [11.479335, 13.827126, 8.608933], [0.374478, 13.168692, 10.061847], [10.771038, 11.851823, 10.061847], [-0.333819, 11.193388, 11.514761], [11.479335, 13.827126, 13.123695], [6.350729, 16.282665, 20.350837], [4.090503, 17.554156, 16.795695], [2.049295, 16.366008, 20.350837], [8.559914, 15.094518, 18.573266], [6.421597, 13.90637, 16.795695], [10.647191, 16.366008, 20.350837], [4.212412, 15.094517, 18.573266], [8.535116, 17.554156, 16.795695], [-0.059253, 12.551536, 20.350837], [10.72303, 13.823027, 16.795695], [8.681823, 12.634879, 20.350837], [2.149933, 11.363388, 18.573266], [0.011616, 10.17524, 16.795695], [4.237209, 12.634879, 20.350837], [10.84494, 11.363388, 18.573266], [2.125134, 13.823027, 16.795695], [6.573275, 8.820407, 20.350837], [4.313049, 10.091897, 16.795695], [2.271841, 8.903749, 20.350837], [8.78246, 7.632259, 18.573266], [6.644143, 6.444111, 16.795695], [10.869737, 8.903749, 20.350837], [4.434958, 7.632259, 18.573266], [8.757662, 10.091897, 16.795695], [0.163293, 5.089277, 20.350837], [10.945576, 6.360768, 16.795695], [8.904369, 5.17262, 20.350837], [2.372479, 3.90113, 18.573266], [0.234162, 2.712982, 16.795695], [4.459755, 5.17262, 20.350837], [11.067486, 3.901129, 18.573266], [2.34768, 6.360768, 16.795695], [6.795821, 1.358148, 20.350837], [4.535595, 2.629639, 16.795695], [2.494387, 1.441491, 20.350837], [9.005006, 0.17, 18.573266], [6.199051, 21.368628, 16.795695], [11.092283, 1.441491, 20.350837], [4.657504, 0.17, 18.573266], [8.980208, 2.629639, 16.795695], [-0.281799, 20.013795, 20.350837], [10.500484, 21.285285, 16.795695], [8.459277, 20.097137, 20.350837], [1.927387, 18.825647, 18.573266], [-0.21093, 17.637499, 16.795695], [4.014663, 20.097137, 20.350837], [10.622394, 18.825647, 18.573266], [1.902588, 21.285285, 16.795695]]}, "relaxed": {"symbols": ["I", "Pb", "F", "F", "Pb", "I", "I", "Pb", "F", "F", "Pb", "I", "I", "Pb", "F", "F", "Pb", "I", "I", "Pb", "F", "F", "Pb", "I", "I", "Pb", "F", "F", "Pb", "I", "I", "Pb", "F", "F", "Pb", "I", "I", "Pb", "F", "F", "Pb", "I", "I", "Pb", "F", "F", "Pb", "I", "I", "Pb", "F", "F", "Pb", "I", "I", "Pb", "F", "F", "Pb", "I", "I", "Pb", "F", "F", "Pb", "I", "I", "Pb", "F", "F", "Pb", "I", "I", "Pb", "F", "F", "Pb", "I", "I", "Pb", "F", "F", "Pb", "I", "I", "Pb", "F", "F", "Pb", "I", "I", "Pb", "F", "F", "Pb", "I", "I", "Pb", "F", "F", "Pb", "I", "I", "I", "I", "Sb", "I", "I", "Sb", "I", "I", "I", "I", "Sb", "I", "I", "Sb", "I", "I", "I", "I", "Sb", "I", "I", "Sb", "I", "I", "I", "I", "Sb", "I", "I", "Sb", "I", "I", "I", "I", "Sb", "I", "I", "Sb", "I", "I", "I", "I", "Sb", "I", "I", "Sb", "I"], "cell": [[13.042509, 0.0, 0.0], [-0.667638, 22.386776, 0.0], [0.0, 0.0, 27.521577]], "positions": [[11.333843, 7.239313, 7.039969], [10.11659, 9.875628, 8.671141], [12.063132, 9.212087, 10.130061], [9.397538, 7.898123, 10.117663], [11.343661, 7.234705, 11.586743], [10.151709, 9.871148, 13.189774], [9.908669, 3.286426, 7.045906], [8.688053, 5.923198, 8.672778], [10.62215, 5.259082, 10.144343], [7.971675, 3.945254, 10.127053], [9.912489, 3.292245, 11.603782], [8.675019, 5.918146, 13.21045], [7.828121, 21.725088, 7.051926], [7.265473, 1.970428, 8.680334], [9.199053, 1.311029, 10.160052], [5.889474, 22.381554, 10.137883], [7.830409, 21.725688, 11.613531], [7.224813, 1.964566, 13.236877], [10.301881, 16.46469, 7.052061], [9.063419, 19.095219, 8.680092], [10.999622, 18.443249, 10.146374], [8.363973, 17.119094, 10.131524], [10.298437, 16.459717, 11.595068], [9.069696, 19.1066, 13.239811], [8.891725, 12.509896, 7.04488], [7.661911, 15.140221, 8.673082], [9.598018, 14.488831, 10.145127], [6.964543, 13.163664, 10.125817], [8.888266, 12.506718, 11.595811], [7.69385, 15.14789, 13.239852], [7.469333, 8.555239, 7.044003], [6.246302, 11.189557, 8.666465], [8.180059, 10.53819, 10.147368], [5.544304, 9.218559, 10.118541], [7.46618, 8.56023, 11.594361], [6.272877, 11.194408, 13.248189], [6.042157, 4.602023, 7.050634], [4.818176, 7.239781, 8.667596], [6.752568, 6.583212, 10.145355], [4.104111, 5.266554, 10.113446], [6.039263, 4.61163, 11.590897], [4.807656, 7.246102, 13.193896], [4.623227, 0.651744, 7.055818], [3.388869, 3.288176, 8.672455], [5.325646, 2.623648, 10.147432], [2.677131, 1.317992, 10.125404], [4.618706, 0.662362, 11.598316], [3.360478, 3.308794, 13.192419], [6.426699, 17.777639, 7.051493], [5.189773, 20.409111, 8.685018], [7.128588, 19.750663, 10.16268], [4.491424, 18.425684, 10.132525], [6.427553, 17.767278, 11.607894], [5.158624, 20.384401, 13.227222], [5.020346, 13.826004, 7.041377], [3.789383, 16.456754, 8.672489], [5.730235, 15.796388, 10.152353], [3.097709, 14.471567, 10.117754], [5.021913, 13.817492, 11.600078], [3.78537, 16.42508, 13.220922], [3.601676, 9.873097, 7.035193], [2.378078, 12.504324, 8.663222], [4.318605, 11.84749, 10.142034], [1.672315, 10.521998, 10.108311], [3.595312, 9.872771, 11.589527], [2.384389, 12.480003, 13.196299], [2.171137, 5.918831, 7.039189], [0.949373, 8.555462, 8.654968], [2.880777, 7.903062, 10.13216], [0.22752, 6.584922, 10.107275], [2.164058, 5.930647, 11.584232], [0.958007, 8.545812, 13.223391], [0.74368, 1.969803, 7.048819], [12.557631, 4.607098, 8.663393], [1.445196, 3.95025, 10.133145], [11.834877, 2.638718, 10.124026], [0.735868, 1.984452, 11.593148], [12.548676, 4.62823, 13.220934], [11.706258, 20.411224, 7.054962], [11.135874, 0.659067, 8.675886], [13.069736, 0.002543, 10.145206], [9.758149, 21.077383, 10.136618], [11.702376, 20.41882, 11.598081], [11.133188, 0.676949, 13.245384], [2.547002, 19.093547, 7.056651], [1.307325, 21.726485, 8.680263], [3.247501, 21.062383, 10.147865], [0.602368, 19.75579, 10.128283], [2.549283, 19.087649, 11.592233], [1.288058, 21.741166, 13.195793], [1.140806, 15.144493, 7.051462], [-0.099098, 17.778515, 8.679406], [1.852514, 17.1153, 10.135563], [12.242632, 15.799762, 10.118489], [1.147358, 15.13189, 11.577314], [-0.085284, 17.773831, 13.181099], [12.764251, 11.192949, 7.041424], [11.536678, 13.825154, 8.671902], [0.44241, 13.162372, 10.126411], [10.830379, 11.850167, 10.115945], [-0.270667, 11.177422, 11.581247], [11.580635, 13.821679, 13.183565], [6.21494, 16.229238, 20.589643], [3.969415, 17.675483, 17.119488], [1.952533, 16.321893, 20.627052], [8.372904, 15.101967, 18.775902], [6.180914, 13.991758, 16.941935], [10.435505, 16.35958, 20.578446], [4.060072, 15.119067, 18.765227], [8.420229, 17.547933, 17.022659], [-0.141457, 12.503094, 20.339845], [10.461422, 13.927931, 16.943709], [8.573063, 12.563666, 20.467325], [1.976264, 11.364656, 18.46596], [-0.25671, 10.380759, 16.667616], [4.058068, 12.54192, 20.342253], [10.673387, 11.4194, 18.61788], [1.957864, 13.985022, 16.914955], [6.447028, 8.789083, 20.238662], [4.049701, 10.128561, 16.610694], [2.108983, 8.834026, 20.115763], [8.708728, 7.618258, 18.50145], [6.553608, 6.421274, 16.739215], [10.755233, 8.908511, 20.312971], [4.344309, 7.649669, 18.420487], [8.535808, 10.14061, 16.865919], [0.213971, 5.113667, 20.244983], [10.870196, 6.454818, 16.75464], [8.912632, 5.13303, 20.264506], [2.316105, 3.861332, 18.505335], [0.180133, 2.583729, 16.798705], [4.385288, 5.261734, 20.237844], [11.03516, 3.903286, 18.514859], [2.32961, 6.190267, 16.604418], [6.838942, 1.413067, 20.446572], [4.561532, 2.508093, 16.897719], [2.510542, 1.493308, 20.450607], [8.949493, 0.151901, 18.684582], [6.144562, 21.334551, 16.98599], [11.085344, 1.565007, 20.376354], [4.618359, 0.182254, 18.770048], [8.995033, 2.582248, 16.779329], [-0.397047, 20.0214, 20.617105], [10.438024, 21.219436, 16.956892], [8.364767, 20.185924, 20.526081], [1.844131, 18.822183, 18.924792], [-0.347317, 17.61467, 17.146822], [3.895623, 20.145493, 20.663583], [10.536354, 18.837214, 18.804047], [1.844696, 21.230181, 17.083948]]}}, "notes_on_the_results": {"warnings": ["One barrier is too near zero for this method to settle the type of alignment.", "In this cell SbI₃ ripples by 0.5 Å from crest to trough, in r²SCAN+rVV10. The spacing is between the faces' mean heights, and the binding is against the sheets held in that shape."]}, "run_times": ["HSE06 bands of a free sheet in our DFT code, on 12×12 k-points (6 atoms): 50 s on 16 vCPUs (AMD EPYC).", "HSE06 bands of a free sheet with spin–orbit coupling in our DFT code, on 12×12 k-points (6 atoms): 5,433 s on 16 vCPUs (Intel Xeon).", "r²SCAN bands of a free sheet with spin–orbit coupling in our DFT code, on 24×24 k-points (6 atoms): 59 s on 16 vCPUs (Intel Xeon).", "relaxation in r²SCAN+rVV10, in our DFT code (150 atoms): 154 s on 32 vCPUs (AMD EPYC).", "single point in r²SCAN+rVV10, in our DFT code, 2 runs (102 to 150 atoms): 43 to 80 s each on 32 vCPUs (AMD EPYC).", "single point in r²SCAN+rVV10, in our DFT code (48 atoms): 36 s on 16 vCPUs (AMD EPYC)."]}